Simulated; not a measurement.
{"formula": "Sc3Co7Zn2", "space_group": "R-3m", "property": "electric field gradients and quadrupole couplings", "method": {"name": "r²SCAN", "program": "dft", "known_error": "In our tests on 74 crystals, none a known magnet or with a U, 83 quadrupole couplings lay typically 10% from the measured ones, but small ones can be far off, and in four salts with nearly degenerate d orbitals Fe's Mössbauer splittings were mostly 1.6 to 3 times too large."}, "notes": ["The gradients are for atoms at rest. Vzz is the tensor's principal value of largest size. A coupling is the size of eQVzz/h, for the isotope's tabulated quadrupole moment Q (Stone, IAEA, INDC(NDS)-0833, 2021). A site's number counts its element's sites in the structure's order.", "The gradients are those of the magnetic state, whose order, uneven filling of the orbitals or slight distortion can give a site a gradient or an asymmetry that the structure's symmetry forbids. Where it makes a site's atoms differ, the largest is given. An NQR line leaves out the hyperfine field of that order, which would split it.", "The remaining notes are on the crystal's structure and ground state.", "r²SCAN puts the magnetic metals Cr, Fe and Co too low in energy beside many of their compounds, so one that has been made can seem unstable, most of all where that element is among its competing phases.", "r²SCAN can give a metal moments that are too large, or that the real one lacks, and can choose the wrong order."], "caution": "Some of these results are doubtful; see the notes after them.", "values": {"sites": {"Sc1": {"Vzz_1e21_V_per_m2": 0.74, "asymmetry": 0.0, "Vzz_axis": "along c", "isotope": "45Sc", "quadrupole_coupling_size_MHz": 3.94, "highest_NQR_line_MHz": 0.845}, "Sc2": {"Vzz_1e21_V_per_m2": 0.09, "asymmetry": 0.0, "Vzz_axis": "along c", "isotope": "45Sc", "quadrupole_coupling_size_MHz": 0.499, "highest_NQR_line_MHz": 0.107}, "Co1": {"Vzz_1e21_V_per_m2": -5.68, "asymmetry": 0.0, "isotope": "59Co", "quadrupole_coupling_size_MHz": 57.7, "highest_NQR_line_MHz": 12.4}, "Co2": {"Vzz_1e21_V_per_m2": 2.02, "asymmetry": 0.94, "isotope": "59Co", "quadrupole_coupling_size_MHz": 20.6, "highest_NQR_line_MHz": 3.98}, "Zn": {"Vzz_1e21_V_per_m2": -6.97, "asymmetry": 0.0, "isotope": "67Zn", "quadrupole_coupling_size_MHz": 20.6, "highest_NQR_line_MHz": 6.17}}}, "structure": {"cell": {"a": 4.868, "c": 24.188}, "sites": [["Sc", "3a", 0, 0, 0], ["Sc", "6c", 0, 0, 0.1408], ["Co", "3b", 0, 0, 0.5], ["Co", "18h", 0.1659, 0.8341, 0.2484], ["Zn", "6c", 0, 0, 0.3333]], "relaxed_in": "r²SCAN", "starting_structure": "a calculated one from the Alexandria database"}, "ground_state": {"method": "r²SCAN", "program": "dft", "energy_above_hull_meV_per_atom": 19, "magnetic_order": "ferromagnetic", "kind_of_order_is_decided_in_this_method": false}, "notes_on_the_results": {"notes": ["At Sc2, a coarser mesh of k-points changes the gradient by 25%.", "At Co1, Co2 and Zn, a coarser mesh of k-points may change the gradient by up to a quarter, or by 0.04 × 10²¹ V/m² where it is small.", "Where the asymmetry is near 1, Vzz's sign and axis say little.", "The remaining notes are on the crystal's structure and ground state.", "The magnetic order is undecided, since the lowest states are too close to rank with confidence."]}, "run_times": {"this_property": ["r²SCAN single point with electric field gradients, 2 runs (12 atoms, spin-polarised): 27 s (500 k-points) and 62 s (1,323 k-points) on 16 vCPUs (AMD EPYC)."]}}